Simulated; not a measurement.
{"formula": "Ag2Zn2Mo3O12", "space_group": "P1", "property": "band gap", "method": {"name": "HSE06, without phonons or spin–orbit coupling, but for the values that name the coupling", "program": "dft", "known_error": "In our tests on 25 oxides of early transition metals to which it gave 2 to 4 eV, HSE06 missed the measured gap, mostly an edge of absorption, by 0.4 eV on average, and was usually too wide."}, "notes": ["HSE06's band edges were sought on its k-mesh, at points where the ground state's bands lie at or near their edges, and where its own levels pointed to a narrower gap. So a place that symmetry doesn't fix is usually taken from those bands, and is only rough.", "Coordinates of k are in the reciprocal axes of the conventional cell."], "caution": "The crystal's structure or ground state is in some doubt; see the notes after the results.", "values": {"band_gap_eV": 3.56, "gap_type": "indirect", "valence_top_at": "zone-boundary point k = (0, 0.5, −0.5)", "conduction_bottom_at": "zone-boundary point k = (0, 0.5, 0)", "least_direct_gap_eV": 3.64, "least_direct_gap_at": "near k = (0.09, 0.46, −0.21)", "band_gap_with_spin_orbit_eV": 3.54}, "structure": {"cell": {"a": 6.99, "b": 8.678, "c": 10.314, "alpha": 107.79, "beta": 104.95, "gamma": 103.58}, "sites": [["Ag", "1a", 0, 0, 0], ["Ag", "1a", 0.1476, 0.163, 0.6979], ["Ag", "1a", 0.3227, 0.2962, 0.289], ["Ag", "1a", 0.6434, 0.1427, 0.6338], ["Zn", "1a", 0.0291, 0.6076, 0.7453], ["Zn", "1a", 0.2881, 0.6809, 0.536], ["Zn", "1a", 0.6301, 0.4455, 0.1223], ["Zn", "1a", 0.6929, 0.8431, 0.1623], ["Mo", "1a", 0.0764, 0.3955, 0.0045], ["Mo", "1a", 0.2514, 0.8955, 0.2786], ["Mo", "1a", 0.4442, -0.0218, 0.8783], ["Mo", "1a", 0.5367, 0.5528, 0.8082], ["Mo", "1a", 0.7763, 0.7321, 0.4739], ["Mo", "1a", 0.8729, 0.3083, 0.4051], ["O", "1a", -0.0164, 0.665, 0.5592], ["O", "1a", -0.0009, 0.8724, 0.1591], ["O", "1a", 0.1069, 0.515, 0.8965], ["O", "1a", 0.127, 0.4165, 0.4131], ["O", "1a", 0.1885, 0.8713, 0.8693], ["O", "1a", 0.2186, 0.7784, 0.3883], ["O", "1a", 0.3269, 0.4244, 0.1276], ["O", "1a", 0.3356, 0.627, 0.7254], ["O", "1a", 0.3885, 0.114, 0.3967], ["O", "1a", 0.4054, 0.8271, 0.178], ["O", "1a", 0.4456, 0.9372, 0.6979], ["O", "1a", 0.4513, 0.3281, 0.7167], ["O", "1a", 0.4937, 0.1993, 0.9638], ["O", "1a", 0.5398, 0.6332, 0.4909], ["O", "1a", 0.5832, 0.5917, -0.0045], ["O", "1a", 0.636, 0.9177, -0.0158], ["O", "1a", 0.6849, 0.3737, 0.3007], ["O", "1a", 0.74, 0.6976, 0.2882], ["O", "1a", 0.7714, 0.6426, 0.7857], ["O", "1a", 0.8188, 0.0881, 0.3168], ["O", "1a", 0.8446, 0.954, 0.5672], ["O", "1a", 0.8771, 0.3502, 0.5874], ["O", "1a", 0.9102, 0.4497, 0.0992], ["O", "1a", 0.9599, 0.1757, 0.8805]], "relaxed_in": "r²SCAN", "starting_structure": "a calculated one from the Materials Project"}, "ground_state": {"method": "r²SCAN", "program": "dft", "energy_above_hull_meV_per_atom": 3, "band_gap_eV": 2.47, "magnetic_order": "none"}, "notes_on_the_results": {"notes": ["The gap with spin–orbit coupling is HSE06's, less the 0.02 eV that the coupling takes from the gap in r²SCAN on this structure.", "The remaining notes are on the crystal's structure and ground state.", "The crystal's relaxation moved far from the starting structure."]}, "run_times": {"this_property": ["HSE06 single point with band energies (38 atoms, 24 k-points, bands at 5 k-points): 89 s on 32 vCPUs (AMD EPYC).", "r²SCAN+SOC single point with band energies (38 atoms, 24 k-points, with a search for the band edges over many further k-points): 4.4 min on 16 vCPUs (AMD EPYC).", "Together these used 2.0 vCPU-hours.", "Of these, the runs added for a study of the band edges with spin–orbit coupling (methods run: r²SCAN+SOC) used 70 vCPU-minutes.", "A calculation may also rest on runs that weren't added for it."]}}